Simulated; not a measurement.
{"formula": "Ca2La2MgTi3O12", "space_group": "P1", "property": "dielectric response", "method": {"name": "r²SCAN perturbation theory, at 0 K", "program": "dft", "known_error": "In our tests against measurements, in r²SCAN, electronic permittivities over 5, in transition metals' compounds, were typically 16% too high (12 crystals), and static ones over 40 were from 6 to 130% too high, the largest worst (8, mostly measured at room temperature)."}, "notes": ["The indices and the reflectance, at normal incidence, hold well below the gap and above the vibrations, and the polarisability is by Clausius and Mossotti's relation. A single permittivity is a mean over directions, and the single index and the reflectance follow from the mean electronic permittivity. The principal indices are listed lowest first, and the birefringence is their spread.", "Tensors have x along a and y in the plane of a and b, and a Born tensor is that of the atom at its site's listed position, with a row for each direction of the field. An element's sites are numbered in the structure's order.", "The listed frequencies are harmonic, at Γ and transverse, with each degenerate set given once. Stability away from Γ wasn't calculated.", "The static permittivity is for a cell that keeps its shape, so it leaves out any part from a piezoelectric strain.", "The remaining notes are on the crystal's structure and ground state.", "The gap in r²SCAN is typically 20 to 30% too narrow, by our tests."], "caution": "The crystal's structure or ground state is in some doubt; see the notes after the results.", "values": {"static_permittivity": 113, "electronic_permittivity": 5.08, "ionic_permittivity": 108, "refractive_index": 2.25, "principal_refractive_indices": [2.237, 2.25, 2.273], "birefringence": 0.036, "reflectance_below_the_gap": 0.148, "electronic_polarisability_Å3_per_formula_unit": 32.3, "static_permittivity_tensor": [[116, -61, -2.9], [-61, 126, 0.6], [-2.9, 0.6, 96.6]], "electronic_permittivity_tensor": [[5.07, -0.04, 0.02], [-0.04, 5.08, -0.07], [0.02, -0.07, 5.08]], "born_charges_e": [{"site": "Ca1", "mean": 2.47, "tensor": [[2.3, 0.04, 0], [0.13, 2.67, 0.02], [-0.18, -0.01, 2.45]]}, {"site": "Ca2", "mean": 2.46, "tensor": [[2.79, -0.23, 0.04], [-0.05, 2.16, -0.11], [0.09, -0.14, 2.44]]}, {"site": "La1", "mean": 4.29, "tensor": [[3.92, 0.17, -0.06], [0.32, 4.67, -0.07], [-0.43, -0.04, 4.28]]}, {"site": "La2", "mean": 4.27, "tensor": [[4.76, -0.35, 0.26], [-0.23, 3.81, 0], [0.28, -0.29, 4.24]]}, {"site": "Mg", "mean": 2.5, "tensor": [[2.47, 0.14, -0.23], [-0.08, 2.49, 0.03], [0.14, 0.06, 2.55]]}, {"site": "Ti1", "mean": 5.49, "tensor": [[5.09, 0.13, 0.27], [-0.28, 5.15, -0.02], [0.17, -0.03, 6.24]]}, {"site": "Ti2", "mean": 6.32, "tensor": [[6.23, -0.49, -0.42], [0.13, 6.4, -0.08], [0.35, -0.08, 6.33]]}, {"site": "Ti3", "mean": 5.9, "tensor": [[6.31, 0.29, 0.16], [-0.31, 6.23, -0.37], [-0.19, -0.11, 5.16]]}, {"site": "O1", "mean": -2.97, "tensor": [[-2.42, -0.07, -0.02], [-0.08, -1.61, 0.03], [-0.12, 0.08, -4.89]]}, {"site": "O2", "mean": -2.73, "tensor": [[-2.37, 0.46, 0.08], [0.48, -3.28, 0.66], [0.01, 0.64, -2.53]]}, {"site": "O3", "mean": -3.02, "tensor": [[-3.47, 1.4, -0.21], [1.45, -3.71, -0.29], [-0.22, -0.33, -1.88]]}, {"site": "O4", "mean": -2.64, "tensor": [[-3.02, -0.48, 0.17], [-0.48, -2.46, -0.37], [0.08, -0.29, -2.44]]}, {"site": "O5", "mean": -2.85, "tensor": [[-3.45, -1.3, -0.09], [-1.4, -3.31, 0.22], [-0.14, 0.15, -1.79]]}, {"site": "O6", "mean": -2.67, "tensor": [[-2.18, 0.07, 0.45], [0.18, -2.54, 0.32], [0.46, 0.33, -3.28]]}, {"site": "O7", "mean": -2.71, "tensor": [[-2.84, 0.1, 0.4], [0.19, -1.94, 0.08], [0.54, 0.11, -3.37]]}, {"site": "O8", "mean": -2.97, "tensor": [[-3.4, -1.38, 0.06], [-1.45, -3.68, -0.36], [0.11, -0.36, -1.84]]}, {"site": "O9", "mean": -2.68, "tensor": [[-3.08, -0.41, -0.42], [-0.45, -2.43, 0.12], [-0.53, 0.18, -2.52]]}, {"site": "O10", "mean": -2.94, "tensor": [[-3.42, 1.47, 0.15], [1.52, -3.55, 0.16], [0.2, 0.1, -1.84]]}, {"site": "O11", "mean": -2.64, "tensor": [[-2.42, 0.48, -0.42], [0.49, -3.02, 0.02], [-0.49, 0.01, -2.5]]}, {"site": "O12", "mean": -2.9, "tensor": [[-1.83, -0.06, -0.15], [-0.07, -2.05, 0.02], [-0.13, 0.02, -4.82]]}], "infrared_active_frequencies_cm-1": [74, 95, 102, 105, 115, 128, 146, 154, 159, 162, 163, 165, 172, 173, 178, 196, 204, 209, 231, 234, 247, 263, 271, 283, 295, 297, 309, 321, 331, 333, 342, 347, 350, 369, 373, 390, 399, 408, 439, 445, 448, 461, 466, 491, 494, 496, 506, 509, 520, 524, 539, 566, 581, 620, 690, 733, 773], "permittivity_that_each_adds": [41.2, 7.39, 4.31, 3.88, 24.5, 5.63, 3.17, 0.32, 0.21, 0.7, 0.68, 1.02, 1.24, 0.32, 1.97, 1.96, 1.83, 0.33, 1.07, 0.29, 0.49, 0.06, 0.23, 0.07, 1.02, 0.43, 0.13, 0.13, 0.12, 0.05, 0.01, 0.69, 0.79, 0.03, 0.29, 0.09, 0.06, 0.07, 0.01, 0.04, 0.02, 0.01, 0.02, 0.03, 0.04, 0.03, 0.01, 0.07, 0.02, 0.08, 0.0, 0.21, 0.19, 0.16, 0.0, 0.0, 0.0], "other_optical_frequencies_cm-1": [], "highest_polar_longitudinal_frequency_cm-1": 774}, "measured": ["Measured on La0.5Ca0.5Mg0.25Ti0.75O3 (alloy): static permittivity 43 (ceramic, at microwave frequency).", "Measured on La0.5Ca0.5Mg0.25Ti0.75O3 (alloy): static permittivity 43 (ceramic, at 5.5 GHz).", "Measured on La0.5Ca0.5Mg0.25Ti0.75O3 (alloy, Pnma): static permittivity 43 (ceramic, microwave frequency)."], "structure": {"cell": {"a": 5.471, "b": 5.535, "c": 7.757, "alpha": 89.87, "beta": 89.9, "gamma": 89.79}, "sites": [["Ca", "1a", 0, 0, 0], ["Ca", "1a", 0.496, 0.4152, 0.4827], ["La", "1a", 0.0098, 0.9339, 0.4813], ["La", "1a", 0.5153, 0.4963, 0.0036], ["Mg", "1a", 0.505, 0.9598, 0.2416], ["Ti", "1a", 0.0053, 0.4599, 0.244], ["Ti", "1a", 0.0151, 0.4632, 0.7406], ["Ti", "1a", 0.5139, 0.9675, 0.7452], ["O", "1a", 0.0736, 0.4408, 0.9878], ["O", "1a", 0.2115, 0.1801, 0.2764], ["O", "1a", 0.2186, 0.1783, 0.7038], ["O", "1a", 0.2862, 0.6606, 0.2832], ["O", "1a", 0.2864, 0.6674, 0.6991], ["O", "1a", 0.4233, 0.94, 0.981], ["O", "1a", 0.5734, 0.9784, 0.5029], ["O", "1a", 0.7216, 0.2417, 0.7828], ["O", "1a", 0.7271, 0.2529, 0.2081], ["O", "1a", 0.7921, 0.7446, 0.7837], ["O", "1a", 0.8045, 0.7418, 0.2008], ["O", "1a", 0.9239, 0.4716, 0.4962]], "relaxed_in": "r²SCAN", "starting_structure": "a calculated one from the Materials Project"}, "ground_state": {"method": "r²SCAN", "program": "dft", "energy_above_hull_meV_per_atom": 14, "magnetic_order": "none"}, "notes_on_the_results": {"notes": ["Of the 108 that the ions add to the mean permittivity, 41.2 comes from the vibration at 74 cm⁻¹ (kinetic energy 39% Ti, 35% La and 24% O) and 24.5 from that at 115 cm⁻¹ (47% Ti and 39% O). The polar vibrations' mean frequency, weighted by what each adds and taken over inverse squares, is 95 cm⁻¹.", "The lowest optical vibration's kinetic energy is 39% Ti, 35% La and 24% O, and the highest one's 99% O.", "The remaining notes are on the crystal's structure and ground state.", "Learned potentials relaxed some other structures of this formula and put them higher, and DFT didn't calculate them, so one may still be lower."]}, "run_times": {"this_property": ["r²SCAN DFPT Γ-point phonons, permittivity and Born charges with their ground state (20 atoms, 64 k-points, further k-points of its own for the field's response): 2.1 min on 16 vCPUs (Intel Xeon)."]}}